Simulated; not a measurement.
{"formula": "KNa2Tl3I6", "space_group": "C2/m", "property": "Bader charges", "method": {"name": "r²SCAN+rVV10, with Bader's analysis of the density", "program": "our DFT code", "known_error": "In our tests on over 100 crystals, our DFT code's and VASP's mean charges of an element differed by 0.01 e in the median, and by about 0.3 e at most, in perchlorates, where our DFT code's match a calculation with all the electrons."}, "notes": ["A Bader charge is not an oxidation state: in a salt it's usually smaller, and in an alloy it also counts how the atoms share the space.", "Our own script averages the atoms' charges, and gives any maximum of the density on a bond between two like atoms of a non-metal or metalloid to those atoms.", "The values leave out spin–orbit coupling.", "The remaining notes are on the crystal's structure and ground state.", "Without spin–orbit coupling, the gap in r²SCAN+rVV10 of a halide of Tl or Pb is typically about 10% too narrow.", "With spin–orbit coupling a gap in r²SCAN+rVV10 is usually too narrow, so it needn't be nearer the real one than the gap without."], "structure": {"cell": {"a": 21.007, "b": 4.759, "c": 9.71, "beta": 104.53}, "sites": [["K", "2a", 0, 0, 0], ["Na", "4i", 0.3296, 0, 0.6636], ["Tl", "2c", 0, 0, 0.5], ["Tl", "4i", 0.3369, 0, 0.1713], ["I", "4i", 0.17, 0, 0.102], ["I", "4i", 0.1723, 0, 0.5696], ["I", "4i", 0.4878, 0, 0.7451]], "relaxed_in": "r²SCAN+rVV10", "starting_structure": "a calculated one from the Alexandria database"}, "values": {"mean_charges_e": {"K": 0.81, "Na": 0.87, "Tl": 0.59, "I": -0.72}, "mean_basin_volumes_Å3": {"K": 21.7, "Na": 10.7, "Tl": 33.9, "I": 54.2}}, "ground_state": {"method": "r²SCAN+rVV10", "program": "our DFT code", "energy_above_hull_meV_per_atom": 23, "magnetic_order": "none"}, "repeats": [{"of": "Bader's analysis", "report": ["The program critic2 divided VASP's r²SCAN+rVV10 density of our DFT code's structure among the atoms by Bader's method.", "Bader charges, in e, as each element's mean: K +0.81, Na +0.87, Tl +0.59 and I −0.72."]}], "run_times": {"this_property": ["Our DFT code, r²SCAN+rVV10 single point with Bader charges (12 atoms, 96 k-points): 20 s on 16 vCPUs (Intel Xeon)."]}}